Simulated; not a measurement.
{"material": "amorphous B₀.₅Hf₀.₅O₁.₀₇N₀.₄₆ on GaN", "family": "amorphous insulators on GaN and silicon carbide", "design": {"channel": "GaN", "host": "Hf", "guest": "B", "share": 0.5, "nitrogen": 0.3}, "what": "one periodic stack of amorphous B₀.₅Hf₀.₅O₁.₀₇N₀.₄₆ and GaN(0001), with two interfaces", "formula": "Ga120Hf24B24H18N144O57", "method": "Quenched from the melt with the learned potential PET-MAD, and partly relaxed in r²SCAN with the channel's inner planes held. The barriers use this stack's line-up, HSE06 edges for the channel, and dielectric-dependent PBE0 edges for the vibrating glass. The channel is two mirrored halves, whose backs are capped with hydrogen and face each other across a gap.", "check_against_measurements": {"summary": "Barriers for holes were compared with 18 photoemission values from three groups, mostly of simple oxides on GaN. A change of insulator within one group's values was 0.63 eV off, against 1.03 eV for predicting no change, but among the metal oxides alone it was hardly better than predicting no change. Barriers for electrons failed the same check (1.6 eV off, no better than no change), and oxynitrides, the interface's own dipole and the other properties are unchecked.", "properties": {"barrier for holes": {"bar": "missed, with an error in a change of 0.63 eV, where 0.5 was allowed and predicting no change gives 1.03", "least_change_taken_as_resolved": "0.65 eV"}}, "failed": {"barrier for electrons": "an error in a change of 1.63 eV, against a bar of 0.50 and 1.60 for predicting no change"}}, "known_limit": "Against 12 measured cases on GaN and SiC, ten of this method's conduction edges were within about 0.8 eV, as often high as low. MgO's was about 3 eV too low, and that of an oxide of Al and Ti 1.5 eV too high. So a change in the barrier for electrons between insulators was no better than predicting none.", "caveats": ["By our own rule, a cell is partly crystallised if its cations' strongest Bragg peak is over half a perfect crystal's. Glassy ones have 0.15 to 0.4 of it, and some lie between.", "The hybrid's gaps of these glasses can miss those of real films by about 2 eV either way. Silica's is 9.9 eV against a measured 8.9 (Afanas'ev and Stesmans, 2000), and MgO's barriers on GaN are 2.3 eV for holes and 0.1 for electrons, against a measured 1.2 and 2.8 (Supardan and colleagues, 2019)."], "against_photoemission": "This very pair wasn't compared. In the check's HfO₂ on GaN, the barrier for holes is 0.31 eV above the median of 2 series of measurements (whose values span 1.3 eV). Nitrogen moves the valence edge, and this design may miss by another amount.", "quench_ps": 14.1, "partly_crystallised": false, "strongest_bragg_peak_of_the_cations": 0.172, "barriers_ev": {"electrons": 2.279, "holes": -0.085}, "r2scan_gap_at_one_k_point_ev": 0.849, "largest_force_left_ev_angstrom": 0.127, "structure_from_learned_potential": {"lattice_angstrom": [[9.567, 5.524, 0.0], [-9.567, 5.524, 0.0], [0.0, 0.0, 46.219]], "sites_fractional": [["Ga", 0.0053, 0.4975, 0.6085], ["Ga", 0.1603, 0.8288, 0.6073], ["Ga", 0.9969, 0.0003, 0.6003], ["Ga", 0.1641, 0.3342, 0.6071], ["Ga", 0.3345, 0.6696, 0.6053], ["Ga", 0.3353, 0.1677, 0.606], ["Ga", 0.4961, 0.4934, 0.6029], ["Ga", 0.6547, 0.8191, 0.6084], ["Ga", 0.5047, 0.0042, 0.6077], ["Ga", 0.6708, 0.3406, 0.6044], ["Ga", 0.8328, 0.6652, 0.6076], ["Ga", 0.8282, 0.1723, 0.6088], ["N", 0.1668, 0.6667, 0.5932], ["N", 0.3309, 0.9959, 0.5952], ["N", 0.1655, 0.1671, 0.5933], ["N", 0.3311, 0.5002, 0.5925], ["N", 0.5017, 0.8368, 0.593], ["N", 0.5002, 0.3295, 0.5907], ["N", 0.6663, 0.6629, 0.5925], ["N", 0.825, 0.9971, 0.5974], ["N", 0.6663, 0.1703, 0.5924], ["N", 0.843, 0.5052, 0.5926], ["N", 0.9982, 0.8344, 0.5926], ["N", 0.9957, 0.3279, 0.5929], ["Ga", 0.166, 0.6659, 0.5509], ["Ga", 0.3333, 0.999, 0.5515], ["Ga", 0.1683, 0.1687, 0.5501], ["Ga", 0.3327, 0.5002, 0.5503], ["Ga", 0.5003, 0.8341, 0.5508], ["Ga", 0.5006, 0.3327, 0.5494], ["Ga", 0.6675, 0.6665, 0.5505], ["Ga", 0.8301, 0.9999, 0.5509], ["Ga", 0.6666, 0.1672, 0.5506], ["Ga", 0.8355, 0.501, 0.5508], ["Ga", 0.9998, 0.8315, 0.55], ["Ga", 0.999, 0.333, 0.551], ["N", 0.0, 0.5, 0.537], ["N", 0.1667, 0.8333, 0.537], ["N", 0.0, 0.0, 0.537], ["N", 0.1667, 0.3333, 0.537], ["N", 0.3333, 0.6667, 0.537], ["N", 0.3333, 0.1667, 0.537], ["N", 0.5, 0.5, 0.537], ["N", 0.6667, 0.8333, 0.537], ["N", 0.5, 0.0, 0.537], ["N", 0.6667, 0.3333, 0.537], ["N", 0.8333, 0.6667, 0.537], ["N", 0.8333, 0.1667, 0.537], ["Ga", 0.0, 0.5, 0.4947], ["Ga", 0.1667, 0.8333, 0.4947], ["Ga", 0.0, 0.0, 0.4947], ["Ga", 0.1667, 0.3333, 0.4947], ["Ga", 0.3333, 0.6667, 0.4947], ["Ga", 0.3333, 0.1667, 0.4947], ["Ga", 0.5, 0.5, 0.4947], ["Ga", 0.6667, 0.8333, 0.4947], ["Ga", 0.5, 0.0, 0.4947], ["Ga", 0.6667, 0.3333, 0.4947], ["Ga", 0.8333, 0.6667, 0.4947], ["Ga", 0.8333, 0.1667, 0.4947], ["N", 0.1667, 0.6667, 0.4808], ["N", 0.3333, 1.0, 0.4808], ["N", 0.1667, 0.1667, 0.4808], ["N", 0.3333, 0.5, 0.4808], ["N", 0.5, 0.8333, 0.4808], ["N", 0.5, 0.3333, 0.4808], ["N", 0.6667, 0.6667, 0.4808], ["N", 0.8333, 1.0, 0.4808], ["N", 0.6667, 0.1667, 0.4808], ["N", 0.8333, 0.5, 0.4808], ["N", 0.0, 0.8333, 0.4808], ["N", 1.0, 0.3333, 0.4808], ["Ga", 0.1667, 0.6667, 0.4385], ["Ga", 0.3333, 1.0, 0.4385], ["Ga", 0.1667, 0.1667, 0.4385], ["Ga", 0.3333, 0.5, 0.4385], ["Ga", 0.5, 0.8333, 0.4385], ["Ga", 0.5, 0.3333, 0.4385], ["Ga", 0.6667, 0.6667, 0.4385], ["Ga", 0.8333, 1.0, 0.4385], ["Ga", 0.6667, 0.1667, 0.4385], ["Ga", 0.8333, 0.5, 0.4385], ["Ga", 0.0, 0.8333, 0.4385], ["Ga", 1.0, 0.3333, 0.4385], ["N", 0.0, 0.5, 0.4246], ["N", 0.1667, 0.8333, 0.4246], ["N", 0.0, 0.0, 0.4246], ["N", 0.1667, 0.3333, 0.4246], ["N", 0.3333, 0.6667, 0.4246], ["N", 0.3333, 0.1667, 0.4246], ["N", 0.5, 0.5, 0.4246], ["N", 0.6667, 0.8333, 0.4246], ["N", 0.5, 0.0, 0.4246], ["N", 0.6667, 0.3333, 0.4246], ["N", 0.8333, 0.6667, 0.4246], ["N", 0.8333, 0.1667, 0.4246], ["Ga", 0.0, 0.5, 0.3823], ["Ga", 0.1667, 0.8333, 0.3823], ["Ga", 0.0, 0.0, 0.3823], ["Ga", 0.1667, 0.3333, 0.3823], ["Ga", 0.3333, 0.6667, 0.3823], ["Ga", 0.3333, 0.1667, 0.3823], ["Ga", 0.5, 0.5, 0.3823], ["Ga", 0.6667, 0.8333, 0.3823], ["Ga", 0.5, 0.0, 0.3823], ["Ga", 0.6667, 0.3333, 0.3823], ["Ga", 0.8333, 0.6667, 0.3823], ["Ga", 0.8333, 0.1667, 0.3823], ["N", 0.1667, 0.6667, 0.3684], ["N", 0.3333, 1.0, 0.3684], ["N", 0.1667, 0.1667, 0.3684], ["N", 0.3333, 0.5, 0.3684], ["N", 0.5, 0.8333, 0.3684], ["N", 0.5, 0.3333, 0.3684], ["N", 0.6667, 0.6667, 0.3684], ["N", 0.8333, 1.0, 0.3684], ["N", 0.6667, 0.1667, 0.3684], ["N", 0.8333, 0.5, 0.3684], ["N", 0.0, 0.8333, 0.3684], ["N", 1.0, 0.3333, 0.3684], ["H", 0.3333, 1.0, 0.3464], ["H", 0.1667, 0.1667, 0.3464], ["H", 0.3333, 0.5, 0.3464], ["H", 0.5, 0.8333, 0.3464], ["H", 0.6667, 0.6667, 0.3464], ["H", 0.6667, 0.1667, 0.3464], ["H", 0.8333, 0.5, 0.3464], ["H", 0.0, 0.8333, 0.3464], ["H", 1.0, 0.3333, 0.3464], ["Ga", 0.9971, 0.4916, 0.9973], ["Ga", 0.1699, 0.8333, 0.9983], ["Ga", 0.0041, 0.0034, 0.9977], ["Ga", 0.171, 0.326, 0.0001], ["Ga", 0.3326, 0.6621, 0.9987], ["Ga", 0.3371, 0.1575, 0.996], ["Ga", 0.5058, 0.5008, 0.0043], ["Ga", 0.6684, 0.8316, 0.0013], ["Ga", 0.5015, 0.9951, 0.9996], ["Ga", 0.6638, 0.3232, 0.0048], ["Ga", 0.8342, 0.6631, 0.001], ["Ga", 0.837, 0.1664, 0.0026], ["N", 0.1629, 0.6612, 0.0121], ["N", 0.3352, 0.996, 0.0138], ["N", 0.1746, 0.1634, 0.0129], ["N", 0.3331, 0.4955, 0.0136], ["N", 0.4986, 0.8278, 0.014], ["N", 0.4957, 0.3269, 0.0143], ["N", 0.6721, 0.6684, 0.0153], ["N", 0.8376, 0.9996, 0.0141], ["N", 0.6679, 0.1594, 0.0158], ["N", 0.8329, 0.4942, 0.0143], ["N", 0.0016, 0.8339, 0.0122], ["N", 0.0075, 0.3322, 0.0133], ["Ga", 0.166, 0.6662, 0.055], ["Ga", 0.3335, 0.9998, 0.0557], ["Ga", 0.1684, 0.1659, 0.0555], ["Ga", 0.3324, 0.4997, 0.0563], ["Ga", 0.4995, 0.8328, 0.056], ["Ga", 0.4977, 0.3309, 0.0567], ["Ga", 0.6683, 0.6679, 0.0572], ["Ga", 0.8346, 0.9998, 0.0563], ["Ga", 0.6663, 0.1645, 0.0574], ["Ga", 0.8343, 0.4999, 0.0565], ["Ga", 0.0011, 0.8343, 0.0553], ["Ga", 0.0016, 0.3343, 0.0561], ["N", 0.0, 0.5, 0.07], ["N", 0.1667, 0.8333, 0.07], ["N", 0.0, 0.0, 0.07], ["N", 0.1667, 0.3333, 0.07], ["N", 0.3333, 0.6667, 0.07], ["N", 0.3333, 0.1667, 0.07], ["N", 0.5, 0.5, 0.07], ["N", 0.6667, 0.8333, 0.07], ["N", 0.5, 0.0, 0.07], ["N", 0.6667, 0.3333, 0.07], ["N", 0.8333, 0.6667, 0.07], ["N", 0.8333, 0.1667, 0.07], ["Ga", 0.0, 0.5, 0.1124], ["Ga", 0.1667, 0.8333, 0.1124], ["Ga", 0.0, 0.0, 0.1124], ["Ga", 0.1667, 0.3333, 0.1124], ["Ga", 0.3333, 0.6667, 0.1124], ["Ga", 0.3333, 0.1667, 0.1124], ["Ga", 0.5, 0.5, 0.1124], ["Ga", 0.6667, 0.8333, 0.1124], ["Ga", 0.5, 0.0, 0.1124], ["Ga", 0.6667, 0.3333, 0.1124], ["Ga", 0.8333, 0.6667, 0.1124], ["Ga", 0.8333, 0.1667, 0.1124], ["N", 0.1667, 0.6667, 0.1262], ["N", 0.3333, 1.0, 0.1262], ["N", 0.1667, 0.1667, 0.1262], ["N", 0.3333, 0.5, 0.1262], ["N", 0.5, 0.8333, 0.1262], ["N", 0.5, 0.3333, 0.1262], ["N", 0.6667, 0.6667, 0.1262], ["N", 0.8333, 1.0, 0.1262], ["N", 0.6667, 0.1667, 0.1262], ["N", 0.8333, 0.5, 0.1262], ["N", 0.0, 0.8333, 0.1262], ["N", 1.0, 0.3333, 0.1262], ["Ga", 0.1667, 0.6667, 0.1686], ["Ga", 0.3333, 1.0, 0.1686], ["Ga", 0.1667, 0.1667, 0.1686], ["Ga", 0.3333, 0.5, 0.1686], ["Ga", 0.5, 0.8333, 0.1686], ["Ga", 0.5, 0.3333, 0.1686], ["Ga", 0.6667, 0.6667, 0.1686], ["Ga", 0.8333, 1.0, 0.1686], ["Ga", 0.6667, 0.1667, 0.1686], ["Ga", 0.8333, 0.5, 0.1686], ["Ga", 0.0, 0.8333, 0.1686], ["Ga", 1.0, 0.3333, 0.1686], ["N", 0.0, 0.5, 0.1824], ["N", 0.1667, 0.8333, 0.1824], ["N", 0.0, 0.0, 0.1824], ["N", 0.1667, 0.3333, 0.1824], ["N", 0.3333, 0.6667, 0.1824], ["N", 0.3333, 0.1667, 0.1824], ["N", 0.5, 0.5, 0.1824], ["N", 0.6667, 0.8333, 0.1824], ["N", 0.5, 0.0, 0.1824], ["N", 0.6667, 0.3333, 0.1824], ["N", 0.8333, 0.6667, 0.1824], ["N", 0.8333, 0.1667, 0.1824], ["Ga", 0.0, 0.5, 0.2248], ["Ga", 0.1667, 0.8333, 0.2248], ["Ga", 0.0, 0.0, 0.2248], ["Ga", 0.1667, 0.3333, 0.2248], ["Ga", 0.3333, 0.6667, 0.2248], ["Ga", 0.3333, 0.1667, 0.2248], ["Ga", 0.5, 0.5, 0.2248], ["Ga", 0.6667, 0.8333, 0.2248], ["Ga", 0.5, 0.0, 0.2248], ["Ga", 0.6667, 0.3333, 0.2248], ["Ga", 0.8333, 0.6667, 0.2248], ["Ga", 0.8333, 0.1667, 0.2248], ["N", 0.1667, 0.6667, 0.2386], ["N", 0.3333, 1.0, 0.2386], ["N", 0.1667, 0.1667, 0.2386], ["N", 0.3333, 0.5, 0.2386], ["N", 0.5, 0.8333, 0.2386], ["N", 0.5, 0.3333, 0.2386], ["N", 0.6667, 0.6667, 0.2386], ["N", 0.8333, 1.0, 0.2386], ["N", 0.6667, 0.1667, 0.2386], ["N", 0.8333, 0.5, 0.2386], ["N", 0.0, 0.8333, 0.2386], ["N", 1.0, 0.3333, 0.2386], ["H", 0.3333, 1.0, 0.2607], ["H", 0.1667, 0.1667, 0.2607], ["H", 0.3333, 0.5, 0.2607], ["H", 0.5, 0.8333, 0.2607], ["H", 0.6667, 0.6667, 0.2607], ["H", 0.6667, 0.1667, 0.2607], ["H", 0.8333, 0.5, 0.2607], ["H", 0.0, 0.8333, 0.2607], ["H", 1.0, 0.3333, 0.2607], ["N", 0.3424, 0.5963, 0.7315], ["O", 0.5492, 0.0333, 0.6465], ["Hf", 0.7972, 0.0575, 0.8676], ["N", 0.7238, 0.4669, 0.702], ["O", 0.4264, 0.8494, 0.7611], ["B", 0.4941, 0.4424, 0.8], ["Hf", 0.6494, 0.4502, 0.9416], ["O", 0.4755, 0.3475, 0.6841], ["N", 0.5609, 0.193, 0.9169], ["B", 0.7219, 0.7133, 0.7315], ["N", 0.1923, 0.5015, 0.6875], ["N", 0.2958, 0.9689, 0.91], ["O", 0.7973, 0.2019, 0.649], ["Hf", 0.2849, 0.8011, 0.803], ["O", 0.4461, 0.0429, 0.796], ["O", 0.9842, 0.6432, 0.685], ["B", 0.3262, 0.5579, 0.7019], ["N", 0.1798, 0.8417, 0.9562], ["N", 0.9527, 0.4118, 0.8391], ["O", 0.4949, 0.6912, 0.8554], ["O", 0.8242, 0.6338, 0.9609], ["N", 0.3226, 0.8916, 0.8489], ["Hf", 0.3721, 0.4987, 0.9397], ["B", 0.1262, 0.1739, 0.9425], ["Hf", 0.8113, 0.6181, 0.8741], ["B", 0.2386, 0.626, 0.7441], ["O", 0.833, 0.1884, 0.9618], ["B", 0.2688, 0.9779, 0.942], ["O", 0.4581, 0.7757, 0.8122], ["O", 0.9048, 0.4163, 0.7754], ["O", 0.9994, 0.6459, 0.8575], ["O", 0.9843, 0.2501, 0.873], ["N", 0.9679, 0.7838, 0.9028], ["Hf", 0.1554, 0.8316, 0.8781], ["O", 0.6771, 0.2233, 0.7854], ["O", 0.1524, 0.6221, 0.826], ["O", 0.6752, 0.7655, 0.8015], ["O", 0.1617, 0.6861, 0.9084], ["O", 0.6953, 0.1688, 0.8782], ["B", 0.9734, 0.7063, 0.6598], ["O", 0.6957, 0.3857, 0.6434], ["O", 0.1153, 0.3151, 0.7748], ["N", 0.513, 0.0111, 0.9583], ["O", 0.3676, 0.8569, 0.6904], ["O", 0.3465, 0.1972, 0.6448], ["Hf", 0.6841, 0.9959, 0.9388], ["N", 0.3565, 0.121, 0.9536], ["B", 0.5467, 0.1219, 0.7763], ["B", 0.0219, 0.3456, 0.8501], ["B", 0.7686, 0.3437, 0.7714], ["O", 0.5996, 0.9379, 0.8495], ["O", 0.7084, 0.3864, 0.7489], ["B", 0.1284, 0.4347, 0.6603], ["O", 0.1626, 0.1342, 0.8143], ["N", 0.3379, 0.6459, 0.9579], ["Hf", 0.651, 0.5728, 0.6727], ["N", 0.8409, 0.6722, 0.6483], ["B", 0.5095, 0.6283, 0.8795], ["O", 0.7732, 0.6288, 0.744], ["B", 0.518, 0.8024, 0.8391], ["B", 0.7579, 0.8242, 0.7763], ["Hf", 0.4801, 0.0149, 0.8774], ["B", 0.6598, 0.1334, 0.6603], ["Hf", 0.1864, 0.6819, 0.6795], ["O", 0.4716, 0.3882, 0.9195], ["N", 0.1423, 0.1501, 0.9108], ["B", 0.2916, 0.1439, 0.7343], ["N", 0.2223, 0.616, 0.7747], ["Hf", 0.833, 0.407, 0.671], ["O", 0.4463, 0.6046, 0.6831], ["B", 0.4633, 0.6819, 0.6583], ["Hf", 0.2563, 0.2636, 0.7782], ["Hf", 0.1297, 0.1887, 0.8596], ["Hf", 0.9646, 0.9551, 0.9188], ["B", 0.8734, 0.3178, 0.9474], ["O", 0.1086, 0.7833, 0.6467], ["N", 0.955, 0.4586, 0.9565], ["O", 0.4235, 0.5997, 0.9024], ["O", 0.8971, 0.8999, 0.7791], ["Hf", 0.5247, 0.3815, 0.8502], ["O", 0.9269, 0.0276, 0.843], ["O", 0.618, 0.2841, 0.965], ["O", 0.6578, 0.199, 0.6864], ["N", 0.6119, 0.5324, 0.8166], ["Hf", 0.361, 0.1915, 0.9036], ["O", 0.8193, 0.2817, 0.9193], ["B", 0.6953, 0.2295, 0.9048], ["N", 0.0285, 0.0497, 0.9579], ["O", 0.1437, 0.9997, 0.8586], ["Hf", 0.3516, 0.9094, 0.7287], ["O", 0.4241, 0.4835, 0.7805], ["O", 0.6849, 0.855, 0.9617], ["O", 0.1602, 0.3461, 0.6463], ["O", 0.5931, 0.7344, 0.6456], ["O", 0.3298, 0.3181, 0.8701], ["O", 0.8015, 0.5168, 0.9125], ["O", 0.324, 0.0739, 0.7136], ["O", 0.8274, 0.7359, 0.834], ["Hf", 0.321, 0.075, 0.8256], ["Hf", 0.4693, 0.6902, 0.7697], ["B", 0.4252, 0.3233, 0.6565], ["O", 0.7145, 0.4284, 0.8602], ["Hf", 0.0736, 0.4422, 0.7968], ["N", 0.1583, 0.8871, 0.8029], ["O", 0.7122, 0.7141, 0.7025], ["O", 0.3989, 0.2797, 0.7406], ["O", 0.1977, 0.3103, 0.9554], ["N", 0.8042, 0.9776, 0.9048], ["B", 0.7521, 0.5099, 0.7316], ["B", 0.0315, 0.5584, 0.8422], ["B", 0.7036, 0.6752, 0.818], ["O", 0.18, 0.0941, 0.7514], ["O", 0.4833, 0.4535, 0.6421], ["O", 0.1852, 0.6989, 0.7273], ["N", 0.4259, 0.2957, 0.8081], ["O", 0.354, 0.6913, 0.6458], ["N", 0.4469, 0.172, 0.8625], ["N", 0.0325, 0.4839, 0.6493], ["B", 0.5129, 0.1446, 0.9487], ["O", 0.1328, 0.3502, 0.8342], ["N", 0.6721, 0.7797, 0.7508], ["Hf", 0.339, 0.7985, 0.9337], ["O", 0.5155, 0.8966, 0.9089], ["Hf", 0.0035, 0.9215, 0.815], ["Hf", 0.9907, 0.6492, 0.9351], ["Hf", 0.5477, 0.2629, 0.7153], ["O", 0.533, 0.5249, 0.964], ["O", 0.6068, 0.5841, 0.8774], ["O", 0.5232, 0.1075, 0.7462]]}, "structure_after_r2scan": {"lattice_angstrom": [[9.567, 5.524, 0.0], [-9.567, 5.524, 0.0], [0.0, 0.0, 46.219]], "sites_fractional": [["Ga", 0.0043, 0.4985, 0.6091], ["Ga", 0.16, 0.8301, 0.6079], ["Ga", 0.9968, 0.0013, 0.6012], ["Ga", 0.1635, 0.3358, 0.6078], ["Ga", 0.3335, 0.671, 0.6059], ["Ga", 0.335, 0.1691, 0.6068], ["Ga", 0.495, 0.4948, 0.6032], ["Ga", 0.6536, 0.8199, 0.609], ["Ga", 0.5048, 0.006, 0.6083], ["Ga", 0.6702, 0.3425, 0.605], ["Ga", 0.8321, 0.6667, 0.6079], ["Ga", 0.8278, 0.1742, 0.6095], ["N", 0.1663, 0.6682, 0.5933], ["N", 0.3308, 0.9976, 0.5954], ["N", 0.1652, 0.1686, 0.5935], ["N", 0.3301, 0.5017, 0.5925], ["N", 0.5012, 0.8383, 0.5932], ["N", 0.4996, 0.3307, 0.5908], ["N", 0.6653, 0.664, 0.5925], ["N", 0.8245, 0.9981, 0.5974], ["N", 0.6662, 0.1721, 0.5925], ["N", 0.8423, 0.5064, 0.5926], ["N", 0.9983, 0.8359, 0.5926], ["N", 0.9953, 0.3288, 0.593], ["Ga", 0.166, 0.6661, 0.5512], ["Ga", 0.3334, 0.9992, 0.5519], ["Ga", 0.1682, 0.1689, 0.5506], ["Ga", 0.3324, 0.5004, 0.5506], ["Ga", 0.5002, 0.8343, 0.5511], ["Ga", 0.5006, 0.3327, 0.5497], ["Ga", 0.6674, 0.6666, 0.5508], ["Ga", 0.8299, 0.0001, 0.5514], ["Ga", 0.6666, 0.1675, 0.5509], ["Ga", 0.8355, 0.5011, 0.5511], ["Ga", 0.9998, 0.8318, 0.5503], ["Ga", 0.9989, 0.3331, 0.5513], ["N", 0.0, 0.5, 0.537], ["N", 0.1667, 0.8333, 0.537], ["N", 0.0, 0.0, 0.537], ["N", 0.1667, 0.3333, 0.537], ["N", 0.3333, 0.6667, 0.537], ["N", 0.3333, 0.1667, 0.537], ["N", 0.5, 0.5, 0.537], ["N", 0.6667, 0.8333, 0.537], ["N", 0.5, 0.0, 0.537], ["N", 0.6667, 0.3333, 0.537], ["N", 0.8333, 0.6667, 0.537], ["N", 0.8333, 0.1667, 0.537], ["Ga", 0.0, 0.5, 0.4947], ["Ga", 0.1667, 0.8333, 0.4947], ["Ga", 0.0, 0.0, 0.4947], ["Ga", 0.1667, 0.3333, 0.4947], ["Ga", 0.3333, 0.6667, 0.4947], ["Ga", 0.3333, 0.1667, 0.4947], ["Ga", 0.5, 0.5, 0.4947], ["Ga", 0.6667, 0.8333, 0.4947], ["Ga", 0.5, 0.0, 0.4947], ["Ga", 0.6667, 0.3333, 0.4947], ["Ga", 0.8333, 0.6667, 0.4947], ["Ga", 0.8333, 0.1667, 0.4947], ["N", 0.1667, 0.6667, 0.4808], ["N", 0.3333, 1.0, 0.4808], ["N", 0.1667, 0.1667, 0.4808], ["N", 0.3333, 0.5, 0.4808], ["N", 0.5, 0.8333, 0.4808], ["N", 0.5, 0.3333, 0.4808], ["N", 0.6667, 0.6667, 0.4808], ["N", 0.8333, 1.0, 0.4808], ["N", 0.6667, 0.1667, 0.4808], ["N", 0.8333, 0.5, 0.4808], ["N", 0.0, 0.8333, 0.4808], ["N", 1.0, 0.3333, 0.4808], ["Ga", 0.1667, 0.6667, 0.4385], ["Ga", 0.3333, 1.0, 0.4385], ["Ga", 0.1667, 0.1667, 0.4385], ["Ga", 0.3333, 0.5, 0.4385], ["Ga", 0.5, 0.8333, 0.4385], ["Ga", 0.5, 0.3333, 0.4385], ["Ga", 0.6667, 0.6667, 0.4385], ["Ga", 0.8333, 1.0, 0.4385], ["Ga", 0.6667, 0.1667, 0.4385], ["Ga", 0.8333, 0.5, 0.4385], ["Ga", 0.0, 0.8333, 0.4385], ["Ga", 1.0, 0.3333, 0.4385], ["N", 0.0, 0.5, 0.4246], ["N", 0.1667, 0.8333, 0.4246], ["N", 0.0, 0.0, 0.4246], ["N", 0.1667, 0.3333, 0.4246], ["N", 0.3333, 0.6667, 0.4246], ["N", 0.3333, 0.1667, 0.4246], ["N", 0.5, 0.5, 0.4246], ["N", 0.6667, 0.8333, 0.4246], ["N", 0.5, 0.0, 0.4246], ["N", 0.6667, 0.3333, 0.4246], ["N", 0.8333, 0.6667, 0.4246], ["N", 0.8333, 0.1667, 0.4246], ["Ga", 0.0, 0.5, 0.3823], ["Ga", 0.1667, 0.8333, 0.3823], ["Ga", 0.0, 0.0, 0.3823], ["Ga", 0.1667, 0.3333, 0.3823], ["Ga", 0.3333, 0.6667, 0.3823], ["Ga", 0.3333, 0.1667, 0.3823], ["Ga", 0.5, 0.5, 0.3823], ["Ga", 0.6667, 0.8333, 0.3823], ["Ga", 0.5, 0.0, 0.3823], ["Ga", 0.6667, 0.3333, 0.3823], ["Ga", 0.8333, 0.6667, 0.3823], ["Ga", 0.8333, 0.1667, 0.3823], ["N", 0.1667, 0.6667, 0.3684], ["N", 0.3333, 1.0, 0.3684], ["N", 0.1667, 0.1667, 0.3684], ["N", 0.3333, 0.5, 0.3684], ["N", 0.5, 0.8333, 0.3684], ["N", 0.5, 0.3333, 0.3684], ["N", 0.6667, 0.6667, 0.3684], ["N", 0.8333, 1.0, 0.3684], ["N", 0.6667, 0.1667, 0.3684], ["N", 0.8333, 0.5, 0.3684], ["N", 0.0, 0.8333, 0.3684], ["N", 1.0, 0.3333, 0.3684], ["H", 0.3333, 1.0, 0.3464], ["H", 0.1667, 0.1667, 0.3464], ["H", 0.3333, 0.5, 0.3464], ["H", 0.5, 0.8333, 0.3464], ["H", 0.6667, 0.6667, 0.3464], ["H", 0.6667, 0.1667, 0.3464], ["H", 0.8333, 0.5, 0.3464], ["H", 0.0, 0.8333, 0.3464], ["H", 1.0, 0.3333, 0.3464], ["Ga", 0.9964, 0.4941, 0.9974], ["Ga", 0.1699, 0.836, 0.998], ["Ga", 0.003, 0.006, 0.9977], ["Ga", 0.1705, 0.3283, 1.0], ["Ga", 0.3318, 0.6647, 0.9988], ["Ga", 0.3361, 0.1592, 0.996], ["Ga", 0.5048, 0.5032, 0.004], ["Ga", 0.6679, 0.8347, 0.0008], ["Ga", 0.5012, 0.9981, 0.9993], ["Ga", 0.6638, 0.3267, 0.0045], ["Ga", 0.8336, 0.665, 0.0011], ["Ga", 0.8364, 0.1691, 0.0021], ["N", 0.1625, 0.6639, 0.0124], ["N", 0.3351, 0.9983, 0.014], ["N", 0.1739, 0.1653, 0.0131], ["N", 0.3327, 0.4977, 0.0138], ["N", 0.4987, 0.8305, 0.0139], ["N", 0.4952, 0.3296, 0.0144], ["N", 0.6712, 0.6711, 0.0151], ["N", 0.8367, 0.0022, 0.014], ["N", 0.6681, 0.1628, 0.0157], ["N", 0.8326, 0.4966, 0.0147], ["N", 0.0012, 0.8362, 0.0122], ["N", 0.007, 0.3341, 0.0134], ["Ga", 0.1658, 0.6666, 0.0549], ["Ga", 0.3334, 0.0, 0.0556], ["Ga", 0.1684, 0.1662, 0.0553], ["Ga", 0.3322, 0.4998, 0.0562], ["Ga", 0.4995, 0.8332, 0.0558], ["Ga", 0.4975, 0.3313, 0.0565], ["Ga", 0.6682, 0.6682, 0.0569], ["Ga", 0.8344, 0.0002, 0.056], ["Ga", 0.6662, 0.1649, 0.0571], ["Ga", 0.8342, 0.5001, 0.0564], ["Ga", 0.0011, 0.8347, 0.0551], ["Ga", 0.0015, 0.3344, 0.0559], ["N", 0.0, 0.5, 0.07], ["N", 0.1667, 0.8333, 0.07], ["N", 0.0, 0.0, 0.07], ["N", 0.1667, 0.3333, 0.07], ["N", 0.3333, 0.6667, 0.07], ["N", 0.3333, 0.1667, 0.07], ["N", 0.5, 0.5, 0.07], ["N", 0.6667, 0.8333, 0.07], ["N", 0.5, 0.0, 0.07], ["N", 0.6667, 0.3333, 0.07], ["N", 0.8333, 0.6667, 0.07], ["N", 0.8333, 0.1667, 0.07], ["Ga", 0.0, 0.5, 0.1124], ["Ga", 0.1667, 0.8333, 0.1124], ["Ga", 0.0, 0.0, 0.1124], ["Ga", 0.1667, 0.3333, 0.1124], ["Ga", 0.3333, 0.6667, 0.1124], ["Ga", 0.3333, 0.1667, 0.1124], ["Ga", 0.5, 0.5, 0.1124], ["Ga", 0.6667, 0.8333, 0.1124], ["Ga", 0.5, 0.0, 0.1124], ["Ga", 0.6667, 0.3333, 0.1124], ["Ga", 0.8333, 0.6667, 0.1124], ["Ga", 0.8333, 0.1667, 0.1124], ["N", 0.1667, 0.6667, 0.1262], ["N", 0.3333, 1.0, 0.1262], ["N", 0.1667, 0.1667, 0.1262], ["N", 0.3333, 0.5, 0.1262], ["N", 0.5, 0.8333, 0.1262], ["N", 0.5, 0.3333, 0.1262], ["N", 0.6667, 0.6667, 0.1262], ["N", 0.8333, 1.0, 0.1262], ["N", 0.6667, 0.1667, 0.1262], ["N", 0.8333, 0.5, 0.1262], ["N", 0.0, 0.8333, 0.1262], ["N", 1.0, 0.3333, 0.1262], ["Ga", 0.1667, 0.6667, 0.1686], ["Ga", 0.3333, 1.0, 0.1686], ["Ga", 0.1667, 0.1667, 0.1686], ["Ga", 0.3333, 0.5, 0.1686], ["Ga", 0.5, 0.8333, 0.1686], ["Ga", 0.5, 0.3333, 0.1686], ["Ga", 0.6667, 0.6667, 0.1686], ["Ga", 0.8333, 1.0, 0.1686], ["Ga", 0.6667, 0.1667, 0.1686], ["Ga", 0.8333, 0.5, 0.1686], ["Ga", 0.0, 0.8333, 0.1686], ["Ga", 1.0, 0.3333, 0.1686], ["N", 0.0, 0.5, 0.1824], ["N", 0.1667, 0.8333, 0.1824], ["N", 0.0, 0.0, 0.1824], ["N", 0.1667, 0.3333, 0.1824], ["N", 0.3333, 0.6667, 0.1824], ["N", 0.3333, 0.1667, 0.1824], ["N", 0.5, 0.5, 0.1824], ["N", 0.6667, 0.8333, 0.1824], ["N", 0.5, 0.0, 0.1824], ["N", 0.6667, 0.3333, 0.1824], ["N", 0.8333, 0.6667, 0.1824], ["N", 0.8333, 0.1667, 0.1824], ["Ga", 0.0, 0.5, 0.2248], ["Ga", 0.1667, 0.8333, 0.2248], ["Ga", 0.0, 0.0, 0.2248], ["Ga", 0.1667, 0.3333, 0.2248], ["Ga", 0.3333, 0.6667, 0.2248], ["Ga", 0.3333, 0.1667, 0.2248], ["Ga", 0.5, 0.5, 0.2248], ["Ga", 0.6667, 0.8333, 0.2248], ["Ga", 0.5, 0.0, 0.2248], ["Ga", 0.6667, 0.3333, 0.2248], ["Ga", 0.8333, 0.6667, 0.2248], ["Ga", 0.8333, 0.1667, 0.2248], ["N", 0.1667, 0.6667, 0.2386], ["N", 0.3333, 1.0, 0.2386], ["N", 0.1667, 0.1667, 0.2386], ["N", 0.3333, 0.5, 0.2386], ["N", 0.5, 0.8333, 0.2386], ["N", 0.5, 0.3333, 0.2386], ["N", 0.6667, 0.6667, 0.2386], ["N", 0.8333, 1.0, 0.2386], ["N", 0.6667, 0.1667, 0.2386], ["N", 0.8333, 0.5, 0.2386], ["N", 0.0, 0.8333, 0.2386], ["N", 1.0, 0.3333, 0.2386], ["H", 0.3333, 1.0, 0.2607], ["H", 0.1667, 0.1667, 0.2607], ["H", 0.3333, 0.5, 0.2607], ["H", 0.5, 0.8333, 0.2607], ["H", 0.6667, 0.6667, 0.2607], ["H", 0.6667, 0.1667, 0.2607], ["H", 0.8333, 0.5, 0.2607], ["H", 0.0, 0.8333, 0.2607], ["H", 1.0, 0.3333, 0.2607], ["N", 0.3369, 0.6007, 0.7317], ["O", 0.5481, 0.0376, 0.6469], ["Hf", 0.7952, 0.0699, 0.8669], ["N", 0.7254, 0.4721, 0.7023], ["O", 0.4328, 0.8589, 0.7592], ["B", 0.4923, 0.4524, 0.8005], ["Hf", 0.6458, 0.4532, 0.9408], ["O", 0.477, 0.3543, 0.6842], ["N", 0.5581, 0.1995, 0.9173], ["B", 0.7199, 0.72, 0.7312], ["N", 0.1868, 0.5034, 0.6882], ["N", 0.2936, 0.9728, 0.9101], ["O", 0.7969, 0.2044, 0.6491], ["Hf", 0.2773, 0.8097, 0.8039], ["O", 0.4382, 0.0492, 0.7949], ["O", 0.982, 0.6473, 0.685], ["B", 0.3215, 0.5605, 0.7025], ["N", 0.1792, 0.8437, 0.9562], ["N", 0.9466, 0.4204, 0.8395], ["O", 0.4821, 0.6984, 0.8558], ["O", 0.821, 0.6341, 0.9615], ["N", 0.3221, 0.9013, 0.849], ["Hf", 0.368, 0.5018, 0.9394], ["B", 0.1229, 0.1794, 0.9431], ["Hf", 0.8072, 0.6312, 0.8741], ["B", 0.2362, 0.6328, 0.7444], ["O", 0.8314, 0.1932, 0.9617], ["B", 0.267, 0.9805, 0.942], ["O", 0.4531, 0.7851, 0.8121], ["O", 0.9009, 0.4221, 0.7758], ["O", 0.9923, 0.6551, 0.8572], ["O", 0.9829, 0.262, 0.873], ["N", 0.9651, 0.7919, 0.9031], ["Hf", 0.1521, 0.841, 0.8772], ["O", 0.6719, 0.2305, 0.786], ["O", 0.1468, 0.6311, 0.8263], ["O", 0.6684, 0.7733, 0.8008], ["O", 0.1562, 0.6901, 0.9077], ["O", 0.6933, 0.1781, 0.8784], ["B", 0.9722, 0.7105, 0.6598], ["O", 0.6949, 0.3901, 0.6437], ["O", 0.113, 0.3245, 0.7754], ["N", 0.5136, 0.0178, 0.9586], ["O", 0.3656, 0.8628, 0.6895], ["O", 0.3458, 0.2007, 0.6453], ["Hf", 0.6815, 0.0022, 0.938], ["N", 0.3537, 0.1235, 0.954], ["B", 0.5431, 0.1286, 0.7762], ["B", 0.0183, 0.3561, 0.8499], ["B", 0.7645, 0.35, 0.7719], ["O", 0.5979, 0.9451, 0.8495], ["O", 0.7052, 0.3941, 0.7494], ["B", 0.1266, 0.4381, 0.6608], ["O", 0.1609, 0.145, 0.8144], ["N", 0.3355, 0.6496, 0.9583], ["Hf", 0.6499, 0.5763, 0.6731], ["N", 0.8403, 0.6784, 0.6484], ["B", 0.5027, 0.6392, 0.8798], ["O", 0.7717, 0.6362, 0.744], ["B", 0.5115, 0.8107, 0.8391], ["B", 0.7534, 0.8306, 0.7756], ["Hf", 0.4789, 0.0241, 0.8775], ["B", 0.6597, 0.1382, 0.6606], ["Hf", 0.1856, 0.6864, 0.68], ["O", 0.4669, 0.3923, 0.9191], ["N", 0.1405, 0.161, 0.9114], ["B", 0.2911, 0.1533, 0.7343], ["N", 0.2218, 0.6282, 0.7751], ["Hf", 0.8318, 0.4115, 0.6716], ["O", 0.4431, 0.6079, 0.6836], ["B", 0.4606, 0.6834, 0.6587], ["Hf", 0.2559, 0.2754, 0.7782], ["Hf", 0.1283, 0.2021, 0.8593], ["Hf", 0.9633, 0.9655, 0.9179], ["B", 0.8724, 0.3232, 0.9474], ["O", 0.1084, 0.7879, 0.6469], ["N", 0.9545, 0.4632, 0.957], ["O", 0.4168, 0.6097, 0.9031], ["O", 0.8921, 0.9074, 0.7789], ["Hf", 0.5208, 0.3923, 0.8509], ["O", 0.9267, 0.0399, 0.8431], ["O", 0.617, 0.2915, 0.9652], ["O", 0.6589, 0.2043, 0.6866], ["N", 0.6096, 0.543, 0.8173], ["Hf", 0.3541, 0.1957, 0.9035], ["O", 0.8171, 0.2908, 0.9195], ["B", 0.6925, 0.2361, 0.9052], ["N", 0.0243, 0.0535, 0.958], ["O", 0.1431, 0.0131, 0.8599], ["Hf", 0.3532, 0.9161, 0.728], ["O", 0.4216, 0.4935, 0.7809], ["O", 0.6831, 0.8636, 0.9614], ["O", 0.1603, 0.3502, 0.6467], ["O", 0.591, 0.7377, 0.6459], ["O", 0.3259, 0.3288, 0.8701], ["O", 0.7998, 0.5264, 0.9124], ["O", 0.3228, 0.0808, 0.7141], ["O", 0.8223, 0.75, 0.8342], ["Hf", 0.3199, 0.0882, 0.8257], ["Hf", 0.4687, 0.7003, 0.7707], ["B", 0.4253, 0.3278, 0.6567], ["O", 0.7082, 0.4397, 0.8618], ["Hf", 0.0726, 0.4531, 0.7969], ["N", 0.153, 0.8965, 0.8049], ["O", 0.7114, 0.7184, 0.702], ["O", 0.4007, 0.2896, 0.7404], ["O", 0.1975, 0.3147, 0.9569], ["N", 0.8036, 0.9899, 0.904], ["B", 0.7517, 0.5174, 0.7319], ["B", 0.0238, 0.5669, 0.8419], ["B", 0.6991, 0.6863, 0.818], ["O", 0.1787, 0.106, 0.7512], ["O", 0.4809, 0.4571, 0.6421], ["O", 0.185, 0.7079, 0.7271], ["N", 0.4241, 0.3056, 0.8083], ["O", 0.351, 0.6924, 0.6461], ["N", 0.4422, 0.1809, 0.8628], ["N", 0.0303, 0.4867, 0.6496], ["B", 0.5104, 0.149, 0.9487], ["O", 0.1311, 0.3642, 0.8342], ["N", 0.6704, 0.786, 0.7501], ["Hf", 0.3345, 0.7973, 0.9323], ["O", 0.5121, 0.902, 0.9087], ["Hf", 0.998, 0.9334, 0.8149], ["Hf", 0.9874, 0.6527, 0.9344], ["Hf", 0.5476, 0.2693, 0.7161], ["O", 0.5277, 0.5259, 0.964], ["O", 0.6034, 0.6, 0.8782], ["O", 0.5247, 0.1155, 0.746]]}, "definitions": "The barrier for holes is the channel's valence edge less the insulator's, and that for electrons is the insulator's conduction edge less the channel's. By our own rule, the glass's valence edge passes over one filled level for every 20 anions, which in oxides usually puts it 0.2 to 0.7 eV under the highest, and with nitrogen can put it further. Its conduction edge passes over up to as many empty levels that are spread over fewer than ten atoms.", "run_times": ["r²SCAN and HSE06 on the channel's crystal (4 atoms): 11 s on 16 vCPUs (Intel Xeon).", "melt, quench and vibrations of the glass with PET-MAD, 6 runs (116 atoms): 1,076 to 1,955 s each on 4 vCPUs (Intel Xeon).", "r²SCAN relaxation of the glass in the DFT code, 6 runs (116 atoms): 226 to 968 s each on 16 vCPUs (AMD EPYC, Intel Xeon).", "levels of the glass in the DFT code, once with HSE06 and twice with dielectric-dependent PBE0, 6 runs (116 atoms): 600 to 938 s each on 16 vCPUs (Intel Xeon).", "melt and quench of the insulator on the channel with PET-MAD, 10 runs (297 atoms): 911 to 1,652 s each on 16 vCPUs (Intel Xeon).", "r²SCAN relaxation of the stack in the DFT code, 10 runs (387 atoms): 538 to 1,316 s each on 16 vCPUs (AMD EPYC, Intel Xeon)."]}